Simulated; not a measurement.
{"material": "amorphous SiO₂/largely crystalline HfO₂ with an oxide layer of 50% B and 50% Pa, at 3.6×10¹⁴ cations/cm²", "family": "thinner and thicker dipole layers between amorphous silica and largely crystalline hafnia", "design": {"dopant": "Pa", "codopant": "B", "share": 50, "cations": 4}, "added_cations_1e14_per_cm2": {"B": 1.81, "Pa": 1.81}, "method": "Learned potentials made this structure. NEP89 quenched the two films, and PET-MAD relaxed them, and then, with every mass set to 25 u, melted the middle of the stack at 5000 K, held it at 3200 K for 4.5 ps, cooled it to 1400 K in 9 ps and then to 100 K, and relaxed it. r²SCAN at 500 eV (PAW, Γ point, dipole correction) then relaxed it for up to 12 steps, towards 0.12 eV/Å. Atoms tagged 0 stayed where the potentials put them, and those tagged 2 moved as one body. The undoped stacks' and crystalline oxides' values were calculated beforehand in the DFT code, with the same PAW files. A threshold shift is the vacuum step of a blank, which is the same stack with a layer of HfO₂, less this stack's. The blank's layer has as many cations as this one. What HSE06 adds to the blank is taken from a blank with eight. No cell was tested for whether bonds still join the silica to the hafnia.", "check_against_measurements": "At this dose the method failed its check. With La, Al and Y, mean shifts from the blank were 0.165 V off, where predicting no shift gives 0.166, though the three came out in the measured order. From the stack with no layer, which wasn't the check's zero, they were 0.05 V off. The measured values were interpolated or scaled from other doses, and the other elements and quantities are unchecked at this one. No measured shift was compared for B. No measured shift was compared for Pa.", "limits": "There is no silicon channel, gate metal or fixed charge, and the layer was put at the interface by hand. The potentials have no explicit long-range electrostatics. PET-MAD's energies favour large dipoles more than r²SCAN's do, so it probably exaggerates differences between layers. The slab's free faces can set its gap. The melt's height is fixed by an assumed volume for each oxide, which the added thickness mostly repeats.", "note": "This is one small glass. Its step scatters from glass to glass by 0.6 to 1.2 V, depending on the layer, so only the mean of many is a prediction. A state's shares are as the DFT code divides it among the atoms, and another division would give other shares.", "zero_of_the_shifts": "The blank only adds HfO₂ to HfO₂, which should shift nothing, yet its vacuum step lies 0.21 ± 0.05 V from that of the stack with no layer, for an unknown cause. So the zero of these shifts is unsure by about that much, and those from the blank were mostly more negative than the measured ones.", "threshold_shift_of_all_cells_V": {"mean": -0.231, "standard_error": 0.065, "cells": 126, "mean_from_the_stack_with_no_layer": -0.014}, "r2SCAN": {"vacuum_step_hafnia_less_silica_eV": -1.693, "slab_gap_eV": 3.209, "highest_filled_state_shares": {"Si": 0.01, "O": 0.94, "Hf": 0.05, "Pa": 0.01, "B": 0.0}, "lowest_empty_state_shares": {"Si": 0.0, "O": 0.1, "Hf": 0.01, "Pa": 0.89, "B": 0.0}, "threshold_shift_V": -0.05, "largest_force_left_eV_per_angstrom": 0.165, "dopants": {"B": {"effective_coordination_number": 2.99, "oxygen_bond_angstrom": 1.376, "share_of_its_oxygens_on_Si": 0.67, "share_of_its_oxygens_on_Hf": 0.33}, "Pa": {"effective_coordination_number": 4.84, "oxygen_bond_angstrom": 2.139, "share_of_its_oxygens_on_Si": 0.45, "share_of_its_oxygens_on_Hf": 0.55}}, "Si_O_Si_bridges": 42, "oxygens_on_one_Si": 12, "O_O_bonds": 0}, "structure_from_the_learned_potentials": {"cell_angstrom": [10.5, 10.5, 28.0], "elements": "Si O O O O O O Si O Si O O Si O Si Si O O O O O O O Si O Si Si Si O Si O O Si O Si O O O Si Si O O O O O O Si Si O O O O O O Si Si O O O O O Si Si O O O O Si O Si O Si O Hf Hf O Hf Hf Hf O O Hf Hf O O Hf Hf O Hf O O O O O O O Hf O Hf Hf O O O Hf O O O O O O Hf O O Hf O O O Hf O O O Hf O O O Hf O Hf O O O O O O O Hf Hf O Hf Hf O O O O O O Pa O O O O O B O B Pa", "tags": "000101010101000101100110101010011100000101101001111000110010110010111110122221212221221211212122211112212211221111111222222112211121212112212111111111111111", "positions_angstrom": [[4.192, 7.309, 6.239], [10.113, 2.678, 6.915], [5.676, 0.878, 5.117], [3.649, 8.313, 12.047], [7.445, 2.252, 6.622], [5.732, 4.734, 11.724], [2.158, 2.069, 6.394], [6.646, 0.782, 12.231], [2.629, 6.923, 6.012], [2.318, 3.207, 12.323], [1.363, 6.406, 8.34], [2.083, 7.048, 10.766], [7.486, 5.762, 8.573], [6.693, 7.176, 8.46], [5.198, 10.013, 5.936], [8.398, 0.33, 9.75], [8.448, 8.192, 6.372], [7.786, 5.05, 9.947], [10.32, 8.033, 9.986], [10.499, 6.681, 5.972], [5.989, 3.708, 5.249], [4.072, 3.353, 9.806], [10.071, 8.877, 12.599], [3.377, 1.341, 7.189], [1.158, 9.037, 14.733], [1.363, 6.176, 6.712], [0.132, 9.847, 13.783], [5.959, 2.256, 5.999], [4.376, 9.434, 19.222], [1.162, 3.162, 7.075], [6.44, 9.789, 6.957], [10.383, 5.514, 10.495], [0.769, 6.708, 9.835], [9.747, 0.047, 10.622], [8.837, 1.728, 7.22], [5.156, 6.067, 5.88], [8.263, 9.516, 8.776], [6.666, 4.734, 7.619], [5.213, 7.354, 9.077], [8.974, 4.907, 11.052], [4.788, 8.552, 5.333], [5.717, 2.003, 12.804], [4.638, 5.986, 9.806], [4.737, 2.256, 7.099], [7.099, 0.687, 10.656], [1.644, 3.34, 8.631], [6.424, 5.077, 6.025], [4.611, 2.337, 13.957], [8.031, 1.002, 13.017], [3.152, 4.55, 11.835], [9.178, 3.366, 11.428], [8.926, 6.031, 7.89], [8.643, 1.626, 8.827], [3.774, 10.405, 6.605], [4.403, 4.667, 10.768], [6.628, 5.87, 12.506], [4.245, 7.67, 7.837], [7.83, 5.786, 5.525], [6.167, 7.348, 12.046], [1.404, 4.589, 6.389], [8.244, 5.707, 12.288], [0.063, 9.223, 11.071], [8.938, 6.659, 6.379], [8.978, 0.225, 6.607], [6.277, 9.277, 17.28], [2.813, 1.052, 8.686], [9.006, 3.897, 14.457], [2.666, 2.485, 9.56], [1.952, 2.327, 10.987], [5.207, 8.588, 11.68], [6.319, 5.803, 14.079], [8.029, 9.513, 7.165], [9.892, 6.825, 17.42], [9.676, 1.349, 22.456], [4.428, 9.182, 21.355], [0.929, 7.743, 22.88], [6.177, 1.347, 22.457], [9.622, 0.28, 18.788], [9.676, 6.598, 22.455], [4.477, 6.598, 18.859], [2.678, 8.066, 21.063], [7.926, 9.185, 21.358], [2.678, 6.595, 22.452], [7.935, 1.332, 18.57], [0.924, 5.303, 22.822], [0.927, 3.932, 21.354], [9.53, 5.534, 15.497], [7.922, 5.305, 22.829], [0.893, 2.833, 17.565], [1.93, 6.89, 18.173], [7.928, 2.497, 22.882], [8.336, 7.093, 15.491], [6.177, 2.818, 21.067], [2.904, 9.294, 17.145], [7.928, 7.747, 22.883], [4.426, 7.744, 22.881], [7.926, 3.935, 21.357], [4.771, 1.451, 15.307], [7.966, 7.919, 17.253], [6.155, 5.302, 18.694], [7.878, 4.173, 19.22], [2.677, 2.815, 21.062], [4.425, 2.494, 22.881], [2.841, 5.255, 18.809], [7.922, 0.056, 22.831], [9.665, 0.096, 20.872], [10.121, 1.27, 16.742], [4.464, 3.816, 14.702], [0.93, 2.494, 22.88], [2.673, 0.091, 20.87], [2.585, 0.131, 18.686], [0.939, 9.533, 19.131], [4.467, 4.088, 19.288], [5.093, 5.549, 15.522], [8.037, 9.342, 19.243], [0.993, 3.571, 13.153], [3.197, 2.188, 13.212], [0.928, 9.182, 21.354], [9.676, 8.07, 21.067], [6.172, 0.095, 20.871], [0.924, 0.053, 22.824], [4.427, 3.933, 21.354], [2.674, 5.341, 20.87], [9.479, 10.422, 14.828], [3.701, 6.982, 15.981], [6.177, 6.595, 22.456], [6.171, 5.344, 20.869], [4.218, 2.586, 16.849], [9.413, 9.572, 17.025], [9.86, 4.221, 17.085], [4.428, 0.052, 22.826], [0.766, 1.597, 19.084], [6.178, 8.068, 21.068], [4.792, 1.375, 18.29], [9.665, 5.345, 20.87], [6.361, 0.202, 18.776], [9.479, 5.347, 18.781], [9.677, 2.82, 21.067], [2.677, 1.346, 22.454], [4.586, 8.127, 17.558], [4.427, 5.302, 22.825], [5.602, 4.217, 17.003], [6.136, 6.726, 16.949], [0.906, 4.325, 19.184], [5.767, 9.91, 12.418], [7.812, 6.618, 18.796], [1.45, 7.757, 16.385], [0.819, 6.187, 15.138], [2.436, 1.526, 17.149], [0.635, 0.724, 13.119], [5.227, 8.643, 10.05], [1.695, 9.362, 11.191], [2.484, 8.242, 11.324], [2.626, 4.027, 17.185], [9.68, 0.121, 16.149], [9.698, 2.352, 13.249]]}, "structure_after_r2SCAN": {"cell_angstrom": [10.5, 10.5, 28.0], "elements": "Si O O O O O O Si O Si O O Si O Si Si O O O O O O O Si O Si Si Si O Si O O Si O Si O O O Si Si O O O O O O Si Si O O O O O O Si Si O O O O O Si Si O O O O Si O Si O Si O Hf Hf O Hf Hf Hf O O Hf Hf O O Hf Hf O Hf O O O O O O O Hf O Hf Hf O O O Hf O O O O O O Hf O O Hf O O O Hf O O O Hf O O O Hf O Hf O O O O O O O Hf Hf O Hf Hf O O O O O O Pa O O O O O B O B Pa", "tags": "000101010101000101100110101010011100000101101001111000110010110010111110122221212221221211212122211112212211221111111222222112211121212112212111111111111111", "positions_angstrom": [[4.192, 7.309, 6.239], [10.113, 2.678, 6.915], [5.676, 0.878, 5.117], [3.689, 8.229, 12.097], [7.445, 2.252, 6.622], [5.787, 4.586, 11.672], [2.158, 2.069, 6.394], [6.824, 0.545, 12.316], [2.629, 6.923, 6.012], [2.474, 3.062, 12.316], [1.363, 6.406, 8.34], [2.106, 7.01, 10.781], [7.486, 5.762, 8.573], [6.693, 7.176, 8.46], [5.198, 10.013, 5.936], [8.452, 0.309, 9.754], [8.448, 8.192, 6.372], [7.817, 5.045, 9.938], [10.362, 8.026, 9.975], [10.499, 6.681, 5.972], [5.989, 3.708, 5.249], [4.066, 3.317, 9.783], [10.126, 8.674, 12.608], [3.377, 1.341, 7.189], [1.108, 8.408, 14.909], [1.363, 6.176, 6.712], [0.113, 9.349, 14.02], [5.959, 2.256, 5.999], [4.53, 8.487, 19.421], [1.162, 3.162, 7.075], [6.44, 9.789, 6.957], [10.403, 5.495, 10.509], [0.792, 6.684, 9.843], [9.814, 0.019, 10.681], [8.837, 1.728, 7.22], [5.156, 6.067, 5.88], [8.263, 9.516, 8.776], [6.666, 4.734, 7.619], [5.213, 7.354, 9.077], [9.001, 4.844, 11.035], [4.788, 8.552, 5.333], [5.946, 1.739, 12.964], [4.66, 5.96, 9.81], [4.737, 2.256, 7.099], [7.193, 0.606, 10.718], [1.644, 3.34, 8.631], [6.424, 5.077, 6.025], [4.686, 2.014, 13.956], [8.27, 0.674, 13.026], [3.213, 4.451, 11.846], [9.252, 3.288, 11.365], [8.926, 6.031, 7.89], [8.643, 1.626, 8.827], [3.774, 10.405, 6.605], [4.443, 4.615, 10.748], [6.65, 5.707, 12.514], [4.245, 7.67, 7.837], [7.83, 5.786, 5.525], [6.195, 7.174, 12.007], [1.404, 4.589, 6.389], [8.272, 5.538, 12.322], [0.114, 9.146, 11.121], [8.938, 6.659, 6.379], [8.978, 0.225, 6.607], [6.435, 8.299, 17.506], [2.813, 1.052, 8.686], [9.228, 3.175, 14.442], [2.66, 2.47, 9.546], [1.935, 2.266, 10.97], [5.253, 8.444, 11.715], [6.324, 5.64, 14.075], [8.029, 9.513, 7.165], [10.134, 5.898, 17.69], [9.858, 0.302, 22.634], [4.61, 8.135, 21.533], [1.111, 6.696, 23.058], [6.359, 0.3, 22.635], [9.818, -0.762, 18.97], [9.858, 5.551, 22.633], [4.67, 5.593, 19.12], [2.86, 7.019, 21.241], [8.108, 8.138, 21.537], [2.859, 5.548, 22.63], [8.161, 0.302, 18.784], [1.105, 4.256, 23.0], [1.109, 2.885, 21.532], [9.801, 4.581, 15.7], [8.104, 4.258, 23.007], [1.074, 1.813, 17.786], [2.281, 5.963, 18.19], [8.11, 1.45, 23.06], [8.446, 5.947, 15.801], [6.359, 1.771, 21.245], [3.058, 8.414, 17.312], [8.11, 6.7, 23.061], [4.608, 6.696, 23.059], [8.107, 2.888, 21.535], [4.678, 1.083, 15.286], [8.141, 6.926, 17.528], [6.327, 4.299, 18.838], [8.053, 3.153, 19.374], [2.859, 1.768, 21.24], [4.607, 1.447, 23.059], [3.002, 4.307, 18.976], [8.104, -0.991, 23.009], [9.847, -0.951, 21.05], [10.335, 0.24, 16.979], [4.599, 3.514, 14.542], [1.111, 1.447, 23.058], [2.854, -0.956, 21.048], [2.731, -0.848, 18.906], [1.122, 8.482, 19.283], [4.622, 3.049, 19.396], [5.363, 4.952, 15.592], [8.248, 8.292, 19.413], [1.148, 3.291, 13.19], [3.39, 1.921, 12.999], [1.109, 8.135, 21.532], [9.857, 7.023, 21.245], [6.354, -0.952, 21.049], [1.105, -0.994, 23.002], [4.609, 2.886, 21.532], [2.855, 4.294, 21.048], [9.352, 9.598, 15.044], [3.919, 6.232, 16.112], [6.359, 5.548, 22.634], [6.353, 4.297, 21.047], [4.405, 1.768, 17.119], [9.586, 8.564, 17.166], [10.08, 3.237, 17.238], [4.609, -0.995, 23.005], [0.949, 0.568, 19.319], [6.36, 7.021, 21.246], [5.13, 0.432, 18.353], [9.846, 4.298, 21.048], [6.558, -0.787, 18.96], [9.656, 4.335, 18.956], [9.858, 1.772, 21.245], [2.859, 0.299, 22.632], [4.712, 7.151, 17.814], [4.608, 4.254, 23.004], [5.733, 3.388, 17.05], [6.301, 5.837, 17.256], [1.084, 3.319, 19.373], [5.92, 9.699, 12.472], [8.002, 5.587, 19.02], [1.551, 7.027, 16.554], [1.002, 5.492, 15.329], [2.672, 0.598, 17.458], [0.627, 0.347, 13.651], [5.226, 8.604, 10.092], [1.737, 9.318, 11.264], [2.523, 8.186, 11.372], [2.752, 3.08, 17.364], [9.75, -0.822, 16.333], [9.951, 1.988, 12.906]]}, "run_times": ["melt and quench of 2 cells with the learned potential PET-MAD, 64 runs (156 atoms): 2,902 to 4,770 s each on 4 vCPUs (AMD EPYC).", "r²SCAN relaxation, 127 runs (156 atoms): 248 to 3,036 s each on 16 vCPUs (AMD EPYC, Intel Xeon).", "HSE06 single point, 4 runs (156 atoms): 382 to 562 s each on 16 vCPUs (AMD EPYC)."]}